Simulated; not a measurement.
{"formula": "Ag2MgSnS4", "space_group": "I-4", "property": "piezoelectric response", "method": {"name": "r²SCAN, from the Berry phases and stresses of strained cells, the Born charges and the vibrations at Γ, at 0 K", "program": "dft", "known_error": "In our tests of r²SCAN on three crystals like wurtzite, d₃₃ was 2 to 20% from the measured one, and a soft crystal's coefficients, or those whose electrons' and atoms' parts largely cancel, can be much further off."}, "notes": ["The coefficients are the independent ones of one domain, in Voigt's notation, with x along a and y in the plane of a and b. e is for a held strain, and d for a free crystal.", "The values leave out spin–orbit coupling.", "The remaining notes are on the crystal's structure and ground state.", "r²SCAN puts Cu's and Ag's filled d levels too high, so such a compound's gap is typically 0.6 to 1.1 eV too narrow, and can close."], "values": {"largest_longitudinal_e_C_per_m2": 0.37, "largest_longitudinal_d_pC_per_N": 9.0, "largest_shear_d_pC_per_N": 17.9, "size_of_hydrostatic_d_pC_per_N": 0.0, "largest_longitudinal_g_mV_m_per_N": 113, "largest_thickness_coupling_k2_percent": 2.1, "largest_shear_thickness_coupling_k2_percent": 7.9, "largest_clamped_film_e31f_C_per_m2": 0.4, "largest_harvesting_figure_GPa": 2.2, "e_C_per_m2": {"e14": 0.35, "e15": -0.04, "e31": -0.02, "e36": 0.25}, "d_pC_per_N": {"d14": 17.8, "d15": -2.0, "d31": -0.7, "d36": 10.8}, "elastic_constants_GPa": {"C11": 68.6, "C12": 51.4, "C13": 51.1, "C33": 67.3, "C44": 19.8, "C66": 23.3, "C16": -0.2}}, "structure": {"cell": {"a": 5.84, "c": 11.212}, "sites": [["Ag", "2a", 0, 0, 0], ["Ag", "2c", 0, 0.5, 0.25], ["Mg", "2b", 0, 0, 0.5], ["Sn", "2d", 0, 0.5, 0.75], ["S", "8g", 0.2305, 0.254, 0.6254]], "relaxed_in": "r²SCAN", "starting_structure": "a calculated one from the Alexandria database"}, "ground_state": {"method": "r²SCAN", "program": "dft", "energy_above_hull_meV_per_atom": 5, "magnetic_order": "none"}, "notes_on_the_results": {"notes": ["The longitudinal e is largest in size along (x, y, z) = (0.55, 0.60, 0.58), at +0.37 C/m². Of that, −0.57 comes from the electrons with the atoms held, and +0.94 from the atoms' shifts.", "A plate's most nearly longitudinal thickness vibration has a coupling k² of up to 2.1%, with the plate's normal along (x, y, z) = (0.54, 0.61, 0.58). Along it, the static permittivity with the cell held is 8.4, and the stiffness against stretching is 85 GPa. A shear thickness vibration's k² is up to 7.9%, with the normal along (x, y, z) = (0.67, 0.75, 0.00).", "In a film that its substrate holds in the plane, the transverse coefficient e₃₁,f, which is the charge on its faces for a stretch in the plane, is up to 0.40 C/m² in size, with the film's normal along (x, y, z) = (0.55, 0.59, 0.59). The harvesting figure e₃₁,f²/ε is up to 2.2 GPa, with the normal along (x, y, z) = (0.54, 0.59, 0.59), where the film's relative permittivity is 8.6.", "In size, the largest longitudinal d is 9.0 pC/N, along (x, y, z) = (0.54, 0.61, 0.58). The largest voltage coefficient g of a plate with electrodes on its faces, which is d over the free crystal's permittivity, both along its normal, is 113 mV m/N, along (x, y, z) = (0.54, 0.61, 0.58). The largest shear coefficient of any cut is 17.9 pC/N in size, with the field along (x, y, z) = (0.67, 0.75, 0.00), and the shear in a plane that contains the field. The crystal isn't polar, so an equal pressure on all sides gives no polarisation."]}, "run_times": {"this_property": ["r²SCAN DFPT Γ-point phonons, permittivity and Born charges with their ground state (8 atoms, 128 k-points, 128-point k-mesh for the field's response in a reduced basis): 7.4 min on 16 vCPUs (Intel Xeon).", "r²SCAN single point with Berry-phase polarisation, 3 runs (8 atoms, 6×6×6 k-mesh): 42 to 63 s each on 4 vCPUs (Intel Xeon), summing to 2.8 min.", "r²SCAN single point with Berry-phase polarisation, 2 runs (8 atoms, 6×6×6 k-mesh): 33 to 34 s each on 16 vCPUs (AMD EPYC).", "Together these used 2.5 vCPU-hours."]}}